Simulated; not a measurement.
{"formula": "C20H10F2N2O2", "space_group": "P-1", "property": "point defect", "of": {"defect": "S on F's site"}, "method": {"name": "HSE06 supercell at one k-point, with the atoms held where r²SCAN+rVV10 left them after a search in PBEsol, and corrected for its size", "program": "VASP 6.6.1, with our DFT code for the band gap and the permittivities, and pydefect 0.10.1 for the correction"}, "notes": ["Charges from +1 to −1 were calculated, in a supercell of 108 atoms whose images lie 9.4 Å apart. There, at one mean-value k-point, away from Γ, VASP relaxed nine defect structures with PBEsol, and then, with r²SCAN+rVV10, the best at each charge that the defect held. A relaxation stops, often at its first step in the second functional, once it is predicted to gain under 4 meV more in the first or 8 meV in the second, and that gain is counted. One that runs out of steps may have up to 50 meV left. The size correction (after Kumagai and Oba) uses a static permittivity of 2.7 to 4.6 by axis.", "Only the nearest neighbours are listed, so longer bonds may be left out.", "The remaining notes are on the crystal's structure and ground state.", "In a crystal of molecules, the gap in r²SCAN+rVV10 was typically 35 to 45% narrower than by G₀W₀ in our tests."], "caution": "Some of these results are doubtful; see the notes after them.", "structure": {"cell": {"a": 6.849, "b": 7.443, "c": 8.296, "alpha": 108.5, "beta": 93.32, "gamma": 111.17}, "sites": [["C", "2i", 0.0596, 0.1546, 0.4293], ["C", "2i", 0.1539, 0.9564, 0.5742], ["C", "2i", 0.2147, 0.1098, 0.5039], ["C", "2i", 0.2203, 0.8485, 0.0526], ["C", "2i", 0.2322, 0.9234, 0.9203], ["C", "2i", 0.2595, 0.5975, 0.1671], ["C", "2i", 0.262, 0.6718, 0.029], ["C", "2i", 0.2844, 0.8288, 0.7645], ["C", "2i", 0.3116, 0.5728, 0.873], ["C", "2i", 0.3233, 0.6523, 0.7423], ["H", "2i", 0.106, 0.2756, 0.3756], ["H", "2i", 0.1834, 0.9278, 0.1728], ["H", "2i", 0.3405, 0.4346, 0.8548], ["H", "2i", 0.3829, 0.1936, 0.5095], ["H", "2i", 0.3623, 0.5795, 0.6207], ["O", "2i", 0.316, 0.9148, 0.6409], ["N", "2i", 0.263, 0.5391, 0.2805], ["F", "2i", 0.2003, 0.0967, 0.9431]], "relaxed_in": "r²SCAN+rVV10", "starting_structure": "a measured one from the Crystallography Open Database"}, "values": {"host_band_gap_eV": 3.75, "stable_charges": [0, -1], "transition_levels": [{"charges": "0/-1", "above_valence_band_eV": 2.13, "below_conduction_band_eV": 1.62}]}, "ground_state": {"method": "r²SCAN+rVV10", "program": "our DFT code", "energy_above_hull_meV_per_atom": 369, "magnetic_order": "none"}, "notes_on_the_results": {"notes": ["VASP then ran HSE06 on three of the defect's structures and on the perfect cell, with the atoms held. Those are the states that were stable in r²SCAN or might become so, and the hybrid hasn't tested any other charge. The valence-band top is the perfect cell's highest level, moved by r²SCAN's step from its k-point to the true top, and the gap of 3.8 eV is HSE06's by our DFT code.", "As the Fermi level rises through the gap, the defect's charge goes from 0 to −1. (0/−1) lies 2.13 eV above the valence-band top and 1.62 eV below the conduction-band bottom. No positive state was found to be stable in the gap (though the crossing (+1/0) lies only 0.16 eV inside the valence band).", "Counting from the valence-band top, the study from r²SCAN+rVV10's energies, in the same gap, has (0/−1) at 2.04 eV.", "At a charge of −1, it has 1 C at 1.71 Å, where F had 1 C at 1.34 Å, and lies 0.4 Å off the site. At a charge of 0, with one unpaired electron and 45% of the atoms' spin on one S, it has 1 C at 1.69 Å, where F had 1 C at 1.34 Å, and lies 0.4 Å off the site.", "HSE06 often makes so wide a gap too narrow, by a few tenths of an eV or, in the widest, by over 2 eV, so levels may lie further from one edge or both than is given, and one just inside the true gap may be missed.", "The remaining notes are on the crystal's structure and ground state.", "Its volume ends 7% smaller than in the measured structure from which it began. The calculation leaves out thermal and zero-point expansion."], "on_the_method": {"known_error": "Only two deep acceptors' levels were checked, which were 0.06 and 0.13 eV deeper than measured."}}, "run_times": {"this_property": ["Our DFT code, r²SCAN single point, 2 runs (36 atoms): 6 s (36 k-points) and 13 s (120 k-points) on 16 vCPUs (AMD EPYC).", "Our DFT code, r²SCAN single point with band energies, 4 runs (36 atoms): from 9 s (60 k-points, bands at 4 k-points) to 16 s (36 k-points, bands at 106 k-points) on 16 vCPUs, summing to 53 s.", "Our DFT code, HSE06 single point with band energies (36 atoms, 36 k-points, bands at 7 k-points): 2.0 min on 32 vCPUs (Intel Xeon).", "Our DFT code, r²SCAN DFPT Γ-point phonons, permittivity and Born charges with their ground state (36 atoms, 36 k-points, further k-points of its own for the field's response): 62 s on 16 vCPUs (Intel Xeon).", "pydefect, finite-size charge corrections, 10 runs: 2 to 3 s each on 4 vCPUs (AMD EPYC), summing to 24 s.", "Its runs, timed or not, include those on the perfect crystal, and the semilocal search for the defect's structures."]}}